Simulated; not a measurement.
{"formula": "ScHf3Co4", "space_group": "Pmmm", "property": "plasma frequency and Fermi velocity", "method": {"name": "r²SCAN", "program": "The DFT code and BoltzTraP2 26.3.1", "known_error": "In our tests on 28 metals, its plasma frequencies missed the measured ones by 13% in the median and were mostly too high, most of all in the magnets Fe and FeSn, at 1.7 and 2.6 times the measured."}, "notes": ["BoltzTraP2 interpolated the bands from 288 irreducible k-points. The sums over the Fermi surface are at 300 K, without spin–orbit coupling. The plasma frequency is Drude's, unscreened. All electrons are taken to have one mean free path λ, which isn't calculated. Correlations that make electrons heavier are left out.", "These are the figures of the magnetic order that is given, and can change much with that order.", "The remaining notes are on the crystal's structure and ground state.", "r²SCAN can give a metal moments that are too large, or that the real one lacks, and can choose the wrong order."], "structure": {"cell": {"a": 3.158, "b": 4.473, "c": 8.955}, "sites": [["Sc", "1a", 0, 0, 0], ["Hf", "1c", 0, 0, 0.5], ["Hf", "2r", 0, 0.5, 0.2468], ["Co", "1f", 0.5, 0.5, 0], ["Co", "1h", 0.5, 0.5, 0.5], ["Co", "2s", 0.5, 0, 0.2562]], "relaxed_in": "r²SCAN", "starting_structure": "a calculated one from the Alexandria database"}, "values": {"plasma_frequency_eV": 4.2, "rms_fermi_velocity_1e5_m_per_s": 5.19, "resistivity_times_mean_free_path_1e-16_ohm_m2": 15.3, "lowest_plasma_frequency_eV": 4.1, "highest_plasma_frequency_eV": 4.35, "resistivity_times_mean_free_path_along_best_axis_1e-16_ohm_m2": 14.1, "resistivity_times_mean_free_path_along_worst_axis_1e-16_ohm_m2": 16.3, "spin_polarisation_of_current_percent": 67}, "ground_state": {"method": "r²SCAN", "program": "dft", "energy_above_hull_meV_per_atom": 0, "magnetic_order": "ferromagnetic"}, "notes_on_the_results": {"notes": ["The plasma frequency is 4.35 eV along b, 4.13 along a and 4.10 along c, with a root mean square of 4.20.", "The resistivity times λ is 14.1 × 10⁻¹⁶ Ω m² along b, 15.6 along a and 16.3 along c, with a harmonic mean of 15.3.", "The mean plasma frequency is 3.84 eV for the majority spin and 1.70 eV for the minority spin, which add in squares. In these sums the two spins have 0.33 and 0.06 states per eV and atom, with root-mean-square velocities of 5.19 and 5.18 × 10⁵ m/s. With one relaxation time, the current's spin polarisation is 67%, in favour of the majority spin."]}, "run_times": {"this_property": ["r²SCAN single point with band energies, 3 runs (8 atoms, 704 k-points, spin-polarised): from 20 s (bands at 115 k-points) to 37 s (bands at 320 k-points) on 16 vCPUs (AMD EPYC), summing to 86 s.", "BoltzTraP2, band interpolation and Boltzmann transport, 2 runs (8 atoms, 13 bands): 6 s (288 irreducible k-points) and 7 s (115 irreducible k-points) on 4 vCPUs (AMD EPYC).", "Together these used 24 vCPU-minutes."]}}